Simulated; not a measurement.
{"formula": "Be3(PO4)2·2H2O", "space_group": "C2/c", "property": "effective masses", "method": {"name": "r²SCAN without spin–orbit coupling or phonons, as the bare bands' conductivity masses, averaged over each edge's carriers at 300 K", "program": "The DFT code and BoltzTraP2 26.3.1", "known_error": "We have no test on bands as narrow as its holes', whose masses depend strongly on the functional, and whose real carriers often hop as small polarons, while in our tests the electrons' masses of 12 semiconductors were 8% off HSE06's."}, "notes": ["A carrier's mass is the harmonic mean over directions.", "The distance to the next band is the least at one k-point, among the states within 0.1 eV of the edge.", "The remaining notes are on the crystal's structure and ground state.", "The gap in r²SCAN is typically 20 to 30% too narrow, by our tests."], "structure": {"cell": {"a": 15.95, "b": 4.57, "c": 9.531, "beta": 94.36}, "sites": [["Be", "4e", 0, 0.1941, 0.25], ["Be", "8f", 0.2479, 0.0498, 0.1575], ["H", "8f", 0.0651, 0.3904, 0.6878], ["H", "8f", 0.0916, 0.3403, 0.0945], ["P", "8f", 0.1551, 0.0464, 0.3965], ["O", "8f", 0.0462, 0.4254, 0.1458], ["O", "8f", 0.0663, 0.0158, 0.8336], ["O", "8f", 0.1668, 0.0782, 0.0456], ["O", "8f", 0.1757, 0.3706, 0.3941], ["O", "8f", 0.219, 0.1123, 0.8026]], "relaxed_in": "r²SCAN", "starting_structure": "a measured one from the Crystallography Open Database"}, "values": {"electron_mass_mₑ": 0.56, "electron_masses_by_direction_mₑ": {"at 15° from [10−1]": 0.54, "along b": 0.55, "at 14° from [101]": 0.58}, "electron_density_of_states_mass_mₑ": 0.55, "effective_density_of_conduction_states_at_300_K_per_cm3": 1e+19, "conduction_bottom_at": "Γ", "distance_to_the_next_conduction_band_eV": 1.47, "hole_mass_mₑ": 9.4, "hole_masses_by_direction_mₑ": {"along b": 5.2, "at 16° from the normal to the ab plane": 12, "at 16° from a": 24}, "hole_density_of_states_mass_mₑ": 12, "effective_density_of_valence_states_at_300_K_per_cm3": 9.9e+20, "valence_top_at": "Γ", "distance_to_the_next_valence_band_eV": 0.0}, "ground_state": {"method": "r²SCAN", "program": "dft", "energy_above_hull_meV_per_atom": 0, "magnetic_order": "none"}, "run_times": {"this_property": ["r²SCAN single point with band energies, 5 runs (38 atoms, 30 k-points): from 11 s (bands at 50 k-points) to 36 s (bands at 320 k-points) on 16 vCPUs (AMD EPYC), summing to 1.9 min.", "BoltzTraP2, band interpolation and Boltzmann transport (38 atoms, 7 bands, 465 irreducible k-points): 5 s on 4 vCPUs (AMD EPYC).", "Together these used 31 vCPU-minutes."]}}